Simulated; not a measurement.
{"step": "SiBr2I* → SiBr2* + I*", "face": "tetragonal WSi₂(112)", "about": "Part of a network of reactions for the thermal atomic layer deposition of WSi2 on itself. The slab was cut from the crystal at rev-vdW-DF2's lattice (a = 3.226, c = 7.858 Å), and is 8.4 Å thick, with its lowest 57% of atoms held and Si outermost. In rev-vdW-DF2 it had the lowest surface energy of 19 endings of 9 low-index faces that aren't polar, each in its smallest cell, at chemical potentials midway between those of the film's equilibria with its two neighbouring solids. In rev-vdW-DF2's tests of this slab with Cl, CO and an adatom, a finer k-mesh than the energies' moved an energy of adsorption by up to 0.005 eV (0.3%), a wider cell (where the site was the same) by 0.04 eV (2.4%), and more held layers by 0.09 eV (5.5%), where the percentages are of those energies' mean size. Its outer atoms shift off their symmetric places, in patterns that lie within 0.02 eV a cell of one another. The film is taken to be this form of the crystal, though it may grow in another, or be amorphous.", "method": "Plane-wave PAW DFT in our DFT code. rev-vdW-DF2 made the structures and vibrations, from starts that learned potentials proposed, and r²SCAN+rVV10, optB88-vdW and RPBE are single points on those structures. optB88-vdW is close kin to rev-vdW-DF2, so their agreement shows little, and RPBE has no dispersion, so it binds large fragments too weakly. A star marks what is adsorbed. Each fragment is alone in its cell on a clean face, where a film that grows is crowded and rough. Energies are electronic, with no zero-point energy unless they say so. The slab is W24Si60, with its lowest 48 atoms held, in a cell of 1.24 nm² by 25 Å, with a dipole correction. Its k-mesh is 2×2 shifted for structures and 3×3 for energies, which are extrapolated from a Gaussian smearing of 0.2 eV. Each energy had a search for lower electronic states. rev-vdW-DF2's also tested for a magnet, and the other methods have spin only where it found one. Wavenumbers are with the slab held still, so by the reduced mass the stretch of a bond to one of its atoms is too low, by up to about half where that atom is much the lighter. Reactants and products are each at their lowest found, and apart, from runs that aren't among those timed here. Atoms count as bonded within 1.22 times the sum of their covalent radii plus 0.1 Å, and hollows of different stacking aren't told apart.", "search": "The learned potential PET-MAD began 18 scans and 40 guesses with the bonds half made, and refined the lowest, which it also tried at 24 other places. Another learned potential climbed from 32 copies of the lowest tops. DFT tried 3 of the lowest paths, and a lower one may exist. Moves between sites and conformers are taken to be faster than the step. One calculator jumped between all these structures, which is the likely cause of any warning on its trajectory's energy.", "known_errors": ["Against 15 barriers of small molecules on Ru, Rh, Ir and NiAl, derived from measurements (three are those of functionals that match molecular beams, one of them RPBE), the mean absolute error was 0.41 eV (46% of the mean size) in rev-vdW-DF2, 0.50 (55%) in r²SCAN+rVV10, 0.35 (39%) in optB88-vdW and 0.16 (18%) in RPBE. On average rev-vdW-DF2 put the 7 from the gas 0.56 eV (77%) too low, the 5 splittings on the surface 0.29 eV (31%) too low and the 3 recombinations 0.28 eV (22%) too high. In rev-vdW-DF2, 29 differences between them of over 0.2 eV (0.87 on average) were 58% off, and 86% had the right sign. So rev-vdW-DF2 missed our pass mark (0.2 eV and 25%, with differences under 50% off and 85% right in sign). RPBE met it. Trends between faces are barely tested. No measured case had a halogen, a precursor or a large ligand, or was on Mo or a silicide.", "A random 162 steps were searched again on PET-MAD alone, about three times as hard and from another seed. In rev-vdW-DF2 its top was over 0.1 eV lower (about 14% of a typical barrier) in 24, and that much higher in 11. Only 10 of the lower ones were converged saddles that lead to the products, and those were at most 0.5 eV lower.", "As a test of the program alone, VASP made r²SCAN+rVV10 single points on the same structures for 1099 steps of smaller fragments without spin. Its barriers differed from our DFT code's by a mean 0.004 eV (0.6% of their mean size), and by at most 0.03."], "outcome": "The top is a saddle that was converged on DFT's forces, with a negative curvature along its mode. DFT relaxations from its two sides gave the structures before and after it. Those could stop at 0.05 eV/Å, so either may be a shelf and no true minimum.", "top_above_the_reactants_eV": {"rev-vdW-DF2": 0.07, "r²SCAN+rVV10": 0.11, "optB88-vdW": 0.21, "RPBE": 0.41, "range": "0.34 eV, 170% of their mean size (0.14 eV without RPBE)"}, "reaction_energy_eV": {"rev-vdW-DF2": -0.51, "r²SCAN+rVV10": -0.6, "optB88-vdW": -0.44, "RPBE": -0.37, "range": "0.23 eV, 48% of their mean size (0.16 eV without RPBE)", "signs": "agree"}, "rates": {"about": "By transition-state theory, at kT/h over the highest in free energy of the top and the two sides, with no tunnelling, diffusion or count of equivalent paths. Where two fragments meet, a constant is per site, and is to be multiplied by both coverages. The adsorbate's atoms vibrate harmonically on a rigid slab, with imaginary modes and those under 50 cm⁻¹ raised to that, which understates the entropy of what is loosely bound.", "°C": [200, 300, 400], "forward": {"rev-vdW-DF2_zero_point_change_to_the_top_eV": -0.02, "rev-vdW-DF2_prefactor_over_the_top_at_300_°C_per_s": "1.9e+12", "log10_rate_constant_per_s": {"rev-vdW-DF2": [11.7, 11.9, 11.9], "r²SCAN+rVV10": [11.3, 11.5, 11.7], "optB88-vdW": [10.3, 10.6, 10.9], "RPBE": [8.1, 8.8, 9.4], "range": [3.6, 3.1, 2.5], "range_without_RPBE": [1.4, 1.3, 1.0]}}, "backward": {"rev-vdW-DF2_zero_point_change_to_the_top_eV": -0.02, "rev-vdW-DF2_prefactor_over_the_top_at_300_°C_per_s": "2.1e+12", "log10_rate_constant_per_s": {"rev-vdW-DF2": [6.3, 7.3, 8.1], "r²SCAN+rVV10": [5.0, 6.3, 7.2], "optB88-vdW": [5.6, 6.8, 7.6], "RPBE": [4.2, 5.6, 6.6], "range": [2.1, 1.7, 1.5], "range_without_RPBE": [1.3, 1.0, 0.9]}}}, "in_rev-vdW-DF2": {"apart": {"SiBr2I*": "Si to 1 Si", "SiBr2*": "Si to 1 Si and 1 W", "I*": "I to 1 Si"}, "along_the_path": {"before": {"eV_against_the_top_on_the_structures_mesh": -0.03, "parting_Si2–I4_Å": 2.68, "bonded": "Si to 2 Si and 1 W; Br to 1 Si; I to 1 Si"}, "top": {"eV_against_the_top_on_the_structures_mesh": 0.0, "parting_Si2–I4_Å": 3.03, "bonded": "Si to 2 Si and 1 W; Br to 1 Si; I to 1 Si"}, "after": {"eV_against_the_top_on_the_structures_mesh": -0.12, "parting_Si2–I4_Å": 3.75, "bonded": "Si to 2 Si and 1 W; Br to 1 Si; I to 1 Si"}}, "at_the_top": {"bonds_to_the_slab_Å": {"Si2–W(s)": [2.45], "Si2–Si(s)": [2.64, 2.91], "Br3–Si(s)": [2.7], "I4–Si(s)": [2.61]}, "own_bonds_Å": {"Br1–Si2": 2.26, "Si2–Br3": 2.37, "Si2–I4": 3.03}, "bader_charge_e": -0.49, "bader_charges_e": {"Br1": -0.61, "Si2": 1.05, "Br3": -0.54, "I4": -0.39}, "work_function_eV": {"clean": 4.63, "with_it": 4.57}, "d_band_centre_of_the_bonded_atoms_when_clean_eV": -0.31, "largest_move_of_a_slab_atom_Å": 0.4, "wavenumbers_cm-1": "21i 25 39 45 75 85 98 107 129 148 326 423", "structure_Å": "Br1 0.00 0.00 2.52; Si2 1.70 -0.80 1.25; Br3 3.52 -0.03 2.56; I4 1.26 -3.49 2.58; W(s) 2.08 -1.35 -1.11; Si(s) 1.24 1.11 -0.51; Si(s) 0.78 -3.27 0.02; Si(s) 4.25 0.00 -0.04"}}, "run_times": ["a search for a fragment's poses with the learned potential PET-MAD (88 atoms): 491 s on 16 vCPUs (AMD EPYC).", "a search for a step's saddles with the learned potential PET-MAD (88 atoms): 856 s on 16 vCPUs (AMD EPYC).", "rev-vdW-DF2 search for a saddle and its ends in our DFT code, with the learned potential PET-MAD choosing the steps, 2 runs (88 atoms): 530 to 2,485 s each on 16 vCPUs (AMD EPYC, Intel Xeon).", "rev-vdW-DF2 relaxation of a slab in our DFT code (84 atoms): 26 s on 16 vCPUs (AMD EPYC).", "rev-vdW-DF2 single point on a slab in our DFT code, with a search for lower electronic states, 3 runs (84 to 88 atoms): 16 to 292 s each on 16 vCPUs (AMD EPYC, Intel Xeon).", "r²SCAN+rVV10 single point on a slab in our DFT code, with a search for lower electronic states, 2 runs (84 to 88 atoms): 82 to 101 s each on 16 vCPUs (AMD EPYC).", "optB88-vdW single point on a slab in our DFT code, with a search for lower electronic states, 2 runs (84 to 88 atoms): 29 to 34 s each on 16 vCPUs (AMD EPYC).", "RPBE single point on a slab in our DFT code, with a search for lower electronic states, 2 runs (84 to 88 atoms): 19 to 43 s each on 16 vCPUs (AMD EPYC, Intel Xeon).", "searches for saddles and their ends with a learned potential, and not DFT (88 atoms): 20 s on one shared H100.", "rev-vdW-DF2 force constants of an adsorbate by finite differences in our DFT code (88 atoms): 256 s on 16 vCPUs (AMD EPYC)."]}